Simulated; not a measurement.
{"formula": "MnNbS5", "space_group": "P2_1/m", "property": "surface energy and work function", "of": {"face": "(1 0 0)", "termination": "S, with S at 0.95 Å, S at 1.57 Å and Nb at 1.89 Å beneath it as cut"}, "method": {"name": "r²SCAN+rVV10 on a slab", "program": "dft", "known_error": "In our r²SCAN tests on four faces of Fe and Ni, work functions were 0.25 to 1.0 eV too low, and Fe's mean surface energy matched measurement; other magnets' are untested."}, "notes": ["The slab was started in the crystal's magnetic order, and no other was tried at the face.", "The surface stress is rough: in our test on one face of a metal, it went from 0.8 to 1.9 N/m with the mesh and the thickness.", "Layers, chains or molecules can stay where the learned potential left them, with forces under the limit, so the outer atoms' moves are unsure.", "The moments are sizes, for each element's outermost atoms, however deep those lie. Each is within a sphere whose radius is about 0.4 of its atom's shortest bond, so a change in that bond at the face changes the value by that alone.", "The cut breaks no bond between nearest neighbours.", "The slab is bare and stoichiometric. A learned potential (PET-OMat) chose its cut and starting positions, from which r²SCAN+rVV10 relaxed it. A reconstruction may have been missed, and no other thickness was tried.", "The remaining notes are on the crystal's structure and ground state.", "Without a U, r²SCAN+rVV10 can turn an insulating sulfide or selenide with moments into a metal, as r²SCAN did GaV₄S₈ in our tests, though most such metals had no gap in HSE06 either.", "r²SCAN+rVV10 can give a metal moments that are too large, or that the real one lacks, and can choose the wrong order."], "caution": "The crystal's structure or ground state is in some doubt; see the notes after the results.", "values": {"surface_energy_J_per_m2": 0.18, "cleavage_energy_meV_per_A2": 22.2, "work_function_eV": 4.88, "tensile_surface_stress_averaged_over_directions_N_per_m": 0.0, "outer_atoms_move_out_from_slab_middle_A": {"S": 0.0}, "moment_within_spheres_of_topmost_atoms_μB": {"Mn": 2.98}, "their_moment_within_spheres_in_the_crystal_μB": {"Mn": 3.2}}, "structure": {"cell": {"a": 8.806, "b": 3.365, "c": 9.985, "beta": 114.89}, "sites": [["Mn", "2e", 0.0673, 0.25, 0.3923], ["Nb", "2e", 0.7765, 0.25, 0.8642], ["S", "2e", 0.0118, 0.25, 0.131], ["S", "2e", 0.1325, 0.25, 0.6487], ["S", "2e", 0.3408, 0.25, 1.0154], ["S", "2e", 0.4598, 0.25, 0.2414], ["S", "2e", 0.7369, 0.25, 0.5918]], "relaxed_in": "r²SCAN+rVV10", "starting_structure": "a guess, made by putting other elements into a structure that a learned potential had relaxed, and scaling its cell", "slab": {"atoms": 56, "thickness_A": 16.0, "surface_cell": {"a": 6.73, "b": 9.98, "gamma": 90.4}}}, "ground_state": {"method": "r²SCAN+rVV10", "program": "dft", "energy_above_hull_meV_per_atom": 5, "magnetic_order": "antiferromagnetic"}, "notes_on_the_results": {"notes": ["The remaining notes are on the crystal's structure and ground state.", "A non-collinear magnetic order, of which none was calculated, is likely to be lower.", "In its magnetic order, a distortion strains the crystal by up to 0.3% and shifts atoms by up to 0.03 Å, which is averaged out in the structure that is given."]}, "run_times": {"this_property": ["The learned potential PET-OMat, first guess at the structure, which DFT may not use (28 atoms): 17 s on 4 vCPUs (AMD EPYC).", "The learned potential PET-OMat, screening and relaxations of candidate slabs, 5 runs: from 7 s (at most 96 atoms) to 9.0 min (at most 168 atoms, 7 faces) on 16 vCPUs, summing to 18 min.", "r²SCAN+rVV10 relaxation in a fixed cell, 3 runs (spin-polarised, cell with vacuum): from 2.2 min (56 atoms, 24 k-points, 9 steps) to 10 min (112 atoms, 12 k-points, 8 steps) on 16 vCPUs, summing to 17 min.", "r²SCAN+rVV10 single point, 6 runs (spin-polarised): from 2.6 min (28 atoms, 486 k-points) to 13 min (112 atoms, 27 k-points, cell with vacuum) on 16 vCPUs, summing to 35 min.", "Together these used 19 vCPU-hours.", "These runs were for 3 cuts of its faces together."]}}